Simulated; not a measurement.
{"formula": "BaCuO2(O2)", "space_group": "P-1", "property": "electronic permittivity and Born charges", "method": {"name": "HSE06 perturbation theory, with the ions held, on the structure from r²SCAN, in its magnetic order", "program": "dft", "known_error": "In our tests of HSE06 on 15 magnetic insulators, beside four in which it gave no value or didn't finish, the electronic permittivity was typically 6% from the measured one, and no crystal's mean error was much over 10%, except in two compounds of Eu, whose values were 20 and 51% too high."}, "notes": ["The indices and the reflectance, at normal incidence, hold well below the gap and above the vibrations, and the polarisability is by Clausius and Mossotti's relation. A single permittivity is a mean over directions, and the single index and the reflectance follow from the mean electronic permittivity. The principal indices are listed lowest first, and the birefringence is their spread.", "Tensors have x along a and y in the plane of a and b, and a Born tensor is that of the atom at its site's listed position, with a row for each direction of the field. An element's sites are numbered in the structure's order.", "The structure's stability wasn't tested in HSE06.", "The remaining notes are on the crystal's structure and ground state.", "Where the moments lie on non-metals, the gap in r²SCAN can be far narrower than a hybrid functional's.", "r²SCAN can choose the wrong magnetic order, or give one to a crystal that really has none."], "caution": "Some of these results are doubtful; see the notes after them.", "structure": {"cell": {"a": 4.626, "b": 5.967, "c": 6.835, "alpha": 72.58, "beta": 86.85, "gamma": 85.14}, "sites": [["Ba", "2i", 0.22, 0.0949, 0.2058], ["Cu", "2i", 0.1868, 0.3914, 0.6494], ["O", "2i", 0.0675, 0.6947, 0.5058], ["O", "2i", 0.2622, 0.0988, 0.8063], ["O", "2i", 0.3229, 0.6162, 0.1267], ["O", "2i", 0.4649, 0.518, 0.7711]], "relaxed_in": "r²SCAN", "starting_structure": "a calculated one from the Alexandria database"}, "values": {"electronic_permittivity": 4.09, "refractive_index": 2.02, "principal_refractive_indices": [1.734, 1.967, 2.321], "birefringence": 0.587, "reflectance_below_the_gap": 0.114, "electronic_polarisability_Å3_per_formula_unit": 10.9, "electronic_permittivity_tensor": [[4.39, 0.03, 1.1], [0.03, 3.77, -0.38], [1.1, -0.38, 4.09]], "born_charges_e": [{"site": "Ba", "mean": 2.83, "tensor": [[2.84, 0.13, -0.08], [0.11, 2.96, -0.08], [-0.21, 0.03, 2.68]]}, {"site": "Cu", "mean": 1.67, "tensor": [[1.87, -0.07, 0.8], [-0.09, 1.37, -0.53], [1.0, -0.55, 1.77]]}, {"site": "O1", "mean": -1.54, "tensor": [[-1.49, 0.12, -0.29], [0.03, -1.58, 0.09], [-0.41, 0.32, -1.56]]}, {"site": "O2", "mean": -1.87, "tensor": [[-1.82, 0.39, -0.17], [0.29, -1.8, 0.68], [-0.08, 0.59, -2.0]]}, {"site": "O3", "mean": -0.76, "tensor": [[-1.23, 0.36, -0.47], [-0.48, -0.41, -0.21], [-0.33, 0.24, -0.63]]}, {"site": "O4", "mean": -0.33, "tensor": [[-0.17, -0.93, 0.21], [0.13, -0.55, 0.06], [0.03, -0.63, -0.27]]}]}, "ground_state": {"method": "r²SCAN", "program": "dft", "energy_above_hull_meV_per_atom": 83, "magnetic_order": "antiferromagnetic"}, "notes_on_the_results": {"notes": ["Where the gap without exact exchange is narrow or closed, as it is here, HSE06's electronic permittivity can be far off."]}, "run_times": {"this_property": ["HSE06 single point (12 atoms, 48 k-points, spin-polarised): 59 s on 16 vCPUs (AMD EPYC).", "HSE06 DFPT permittivity and Born charges with their ground state (12 atoms, 48 k-points, further k-points of its own for the field's response, spin-polarised): 5.3 min on 32 vCPUs (AMD EPYC).", "Together these used 3.1 vCPU-hours."]}}